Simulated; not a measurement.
{"formula": "Ca3MoO6", "space_group": "R-3", "property": "vacancy", "of": {"defect": "Ca vacancy", "charge": 0}, "method": {"name": "r²SCAN supercell, relaxed in a fixed cell", "program": "dft", "known_error": "In 25 pure metals the vacancy's energy was 0.3 eV from the measured one on average and up to 1.1 eV off, and five vacancies other than O's in compounds with a gap were 0.2 to 1.1 eV too low; no alloy or metallic compound was checked, and of magnetic compounds only two oxides, whose O vacancies were 0.3 and 0.9 eV too high."}, "notes": ["Those differ slightly, which adds to the error of any difference between the runs, and can by itself fail a check.", "It is in a supercell of 80 atoms that repeats every 10.9 Å.", "In the compound the chemical potential of Ca is at most its element's, and wherever it is lower, the vacancy costs less by as much.", "Only the neutral defect was calculated, though in a crystal with a gap a charged one may cost less.", "The remaining notes are on the crystal's structure and ground state.", "The gap in r²SCAN is typically 20 to 30% too narrow, by our tests."], "caution": "Some of these results are doubtful; see the notes after them.", "structure": {"cell": {"a": 9.346, "c": 10.939}, "sites": [["Ca", "18f", 0.0422, 0.2699, 0.2047], ["Mo", "3a", 0, 0, 0], ["Mo", "3b", 0, 0, 0.5], ["O", "18f", 0.0264, 0.1776, 0.8962], ["O", "18f", 0.027, 0.1851, 0.4037]], "relaxed_in": "r²SCAN", "starting_structure": "a calculated one from the Alexandria database"}, "values": {"formation_energy_with_its_atom_put_in_its_element_eV": 9.51, "element_as": "fcc Ca (space group Fm-3m)", "change_of_net_moment_muB": 0.0}, "ground_state": {"method": "r²SCAN", "program": "dft", "energy_above_hull_meV_per_atom": 0, "magnetic_order": "none"}, "notes_on_the_results": {"notes": ["With no atom moved, it would take 11.20 eV in a run without spin, and perhaps far less with spin.", "Relaxing moves the nearest atoms: 6 O by between 0.65 Å inwards and 0.18 Å outwards. That counts only the distance from the site, and the whole move is up to 1.28 Å. The distances that shorten by 0.4 Å or more, to under 3.6 Å, are 1 O–O from 2.66 to 1.46 Å, 1 Ca–O from 4.15 to 3.16 Å and 1 O–O from 4.02 to 3.34 Å.", "The crystal's gap in r²SCAN is 2.99 eV, and the vacancy leaves no level deep in it, and no free electrons or holes. Its filled levels lie up to about 0.3 eV above the valence band.", "A learned potential (PET-OMat) gave DFT its first guess, and found no other low minimum by pushing the atoms around this vacancy. Four further starting structures for DFT had a new bond between two of the vacancy's anions. One of those gave the lowest form. Also relaxed: the same site from its first guess, 0.04 eV higher (its largest move is O's 0.64 Å); the same site from a starting structure with bonded anions, 0.06 eV higher (its largest move is O's 1.73 Å, its shortest new contact is O–O at 1.47 Å and its highest filled level lies about 1.5 eV above the valence band); the same site from a starting structure with bonded anions, 0.41 eV higher (its largest move is O's 1.18 Å, its shortest new contact is O–O at 1.46 Å and its highest filled level lies about 0.3 eV above the valence band); the same site from a starting structure with bonded anions, 0.58 eV higher."]}, "run_times": {"this_property": ["The learned potential PET-OMat, relaxations of a supercell with a vacancy (79 atoms, 1 defect position): 58 s on 16 vCPUs (AMD EPYC).", "r²SCAN relaxation in a fixed cell, 9 runs (4 k-points): from 30 s (80 atoms, 6 steps) to 2.4 min (79 atoms, spin-polarised, 18 steps) on 16 vCPUs (AMD EPYC), summing to 9.3 min.", "r²SCAN single point, 18 runs (79 atoms): from 18 s (4 k-points) to 3.3 min (3×3×3 k-mesh, spin-polarised) on 16 vCPUs (AMD EPYC), summing to 14 min.", "r²SCAN single point, 2 runs (20 atoms): 8 s (16 k-points) and 13 s (108 k-points) on 4 vCPUs (AMD EPYC).", "r²SCAN single point, 4 runs (79 atoms, 4 k-points, spin-polarised): 3.0 to 4.0 min each on 16 vCPUs (AMD EPYC), summing to 14 min.", "Together these used 10 vCPU-hours.", "Its runs, timed or not, include those on the perfect crystal, but not any shared ones behind its element's energy."]}}